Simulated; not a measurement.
{"material": "amorphous Al₇₆Si₁₆Y₈ oxide", "family": "silicate glasses and oxynitrides", "design": {"base": "Al", "second": "Si", "second_percent": 16, "third": "Y", "third_percent": 8, "fourth": null, "fourth_percent": 0, "nitrogen": 0}, "nominal_atomic_percent": {"Al": 29.46, "O": 61.24, "Si": 6.2, "Y": 3.1}, "method": "One cell of this glass, which learned potentials quenched from the melt and DFT then relaxed. One cell's values scatter about the glass's. Springs kept the hot anions from pairing. So fast a quench leaves more disorder than a real glass has, and the composition may really crystallise or unmix. VASP then calculated the cells in r²SCAN+rVV10 at one k-point, without spin. A cell counts as relaxed if no force is over 0.15 eV/Å. A learned potential proposes how the ions follow a strain or a field, and directions in which it slides are pinned. That can leave one cell's modulus a fifth too high. The moduli are Voigt's averages, an upper bound. Neighbours are counted within 1.32 times the cation's usual distance to its three nearest anions, and their means are over the cations. The mean bond length averages each kind of bond's median. The formation energy is from the elements' crystals and molecules, whose runs had their own cutoff and k-meshes, with no correction. The electrons' responses are plain r²SCAN's. The spectrum is of independent electrons on a finer mesh, with the empty bands raised by HSE06's shift. Tauc's line is fitted where α is 30,000 to 200,000 per cm, and no gap is given where it ends well below the cells' lowest transitions. The index is at 633 nm, from ε∞ in a finite field, with that spectrum's dispersion.", "check_against_measurements": {"summary": "Against measurements on dense films and bulk glasses of oxides and oxynitrides, this method's mean error, and its root-mean-square error in a change, were: density 1% low and 5% (45 cases); Young's modulus 18% low and 21% (29 cases); index 1% high and 3% (34 cases); dielectric constant κ 3% low and 37% (76 cases); Tauc gap 13% low and 23% (31 cases, and 1 with no value). Over amorphous materials of all sorts, they were 1% high and 2% for 50 bond lengths, and 1% high and 13% for 53 coordination numbers. No formation energy or thermal conductivity was compared.", "properties": {"density": {"bar": "met", "least_change_taken_as_resolved": "12%"}, "Young's modulus": {"bar": "missed, with an error in a change of 21% (23% among films), against a bar of 11% and 64% for predicting no change", "least_change_taken_as_resolved": "26%"}, "refractive index": {"bar": "missed, with an error in a change of 4.1% among films, against a bar of 3.5% and 19% for predicting no change", "least_change_taken_as_resolved": "7%"}, "dielectric constant κ": {"bar": "missed, with an error in a change of 37% (45% among films), against a bar of 15% and 90% for predicting no change", "least_change_taken_as_resolved": "45%"}, "Tauc gap": {"bar": "missed, with an error in a change of 23%, against a bar of 9% and 39% for predicting no change", "least_change_taken_as_resolved": "26%"}, "mean bond length": {"bar": "missed, with an error in a change of 2.7% among films, against a bar of 2% and 22% for predicting no change", "least_change_taken_as_resolved": "4%"}, "mean coordination number": {"bar": "missed, with an error in a change of 13% (15% among films), against a bar of 10% and 69% for predicting no change", "least_change_taken_as_resolved": "17%"}}}, "atoms_in_the_cell": {"Al": 29, "O": 60, "Si": 6, "Y": 3}, "density_g_per_cm3": 3.127, "youngs_modulus_gpa": 121.4, "mean_coordination": 4.5, "mean_bond_length_angstrom": 1.827, "formation_energy_ev_per_atom": -3.229, "static_dielectric_constant": 7.757, "refractive_index": 1.655, "tauc_gap_ev": 6.101, "bulk_modulus_gpa": 83.653, "shear_modulus_gpa": 48.246, "electronic_dielectric_constant": 2.699, "hse06_gap_between_levels_at_gamma_ev": 5.489, "failures": [], "structure_from_the_learned_potential": {"cubic_cell_side_angstrom": 10.497, "positions_angstrom": {"Al": [[9.967, 8.747, 2.188], [8.206, 8.54, 4.414], [5.765, 2.653, 9.617], [1.046, 4.974, 5.9], [7.978, 1.812, 1.05], [1.817, 2.031, 5.965], [2.516, 6.406, 8.246], [3.97, 6.312, 6.003], [2.948, 10.379, 2.427], [0.542, 9.657, 5.321], [7.455, 0.993, 4.217], [4.309, 0.721, 7.876], [6.935, 7.773, 1.649], [8.686, 5.691, 6.07], [0.121, 5.572, 2.715], [0.089, 1.047, 3.306], [8.52, 5.132, 0.569], [9.139, 9.433, 7.344], [1.119, 0.675, 8.468], [9.84, 3.075, 4.711], [0.368, 0.424, 0.628], [7.828, 7.333, 9.565], [4.825, 8.121, 8.736], [6.874, 10.2, 9.388], [7.646, 5.449, 3.601], [10.112, 6.691, 8.335], [7.352, 1.638, 7.176], [1.598, 4.184, 10.373], [4.713, 6.659, 3.486]], "O": [[8.87, 7.944, 8.218], [0.347, 3.769, 9.193], [2.539, 5.424, 9.659], [4.477, 2.757, 3.105], [7.265, 6.388, 0.521], [9.12, 1.511, 4.378], [8.308, 8.371, 2.584], [6.829, 1.992, 5.525], [3.823, 7.768, 10.127], [5.218, 9.836, 8.834], [8.054, 6.786, 4.858], [3.77, 6.611, 2.004], [4.074, 5.326, 4.431], [7.127, 9.856, 4.528], [5.366, 5.308, 6.624], [1.968, 0.473, 10.034], [7.789, 10.476, 7.81], [7.83, 5.407, 7.525], [1.143, 7.386, 8.716], [8.91, 5.183, 2.311], [1.068, 0.832, 4.97], [8.726, 4.422, 4.862], [2.477, 5.525, 6.698], [3.848, 7.333, 7.545], [2.712, 8.836, 1.601], [7.008, 1.276, 10.15], [6.982, 1.699, 2.577], [9.398, 6.135, 9.868], [2.996, 2.989, 5.185], [2.423, 1.393, 7.523], [2.011, 8.745, 5.538], [6.39, 6.624, 2.998], [9.419, 8.892, 5.706], [10.228, 1.307, 9.543], [2.452, 2.877, 0.684], [3.978, 0.747, 1.325], [9.451, 1.023, 1.6], [6.239, 6.997, 8.62], [0.049, 9.182, 0.583], [1.026, 5.261, 4.179], [10.287, 5.917, 6.755], [5.729, 1.885, 7.807], [4.336, 7.775, 4.928], [3.645, 10.157, 3.953], [6.01, 3.263, 0.857], [4.141, 1.817, 9.484], [1.112, 4.997, 1.375], [8.694, 3.337, 0.117], [0.488, 3.277, 6.094], [10.385, 9.711, 3.564], [0.432, 2.883, 3.321], [5.431, 8.661, 1.642], [6.527, 4.072, 3.461], [0.28, 7.233, 2.312], [1.421, 0.719, 2.095], [0.23, 10.17, 7.386], [4.149, 10.116, 6.497], [7.417, 8.851, 10.358], [8.591, 2.64, 7.955], [5.96, 4.293, 9.004]], "Si": [[3.139, 1.477, 0.207], [5.893, 2.985, 2.417], [3.529, 9.262, 5.271], [6.287, 5.435, 7.966], [4.061, 8.012, 1.213], [9.556, 2.805, 9.225]], "Y": [[1.463, 7.282, 0.468], [2.472, 3.744, 3.073], [5.086, 3.423, 5.252]]}}, "structure_relaxed_by_dft": {"cubic_cell_side_angstrom": 10.496, "positions_angstrom": {"Al": [[9.973, 8.74, 2.197], [8.178, 8.532, 4.418], [5.767, 2.653, 9.614], [1.051, 4.974, 5.905], [7.983, 1.812, 1.053], [1.809, 2.033, 5.974], [2.528, 6.413, 8.249], [3.967, 6.311, 5.999], [2.953, 10.387, 2.431], [0.532, 9.663, 5.323], [7.445, 0.986, 4.215], [4.319, 0.723, 7.879], [6.939, 7.78, 1.644], [8.685, 5.688, 6.069], [0.121, 5.561, 2.716], [0.088, 1.048, 3.302], [8.516, 5.126, 0.569], [9.135, 9.432, 7.342], [1.121, 0.663, 8.468], [9.827, 3.068, 4.717], [0.376, 0.426, 0.635], [7.832, 7.327, 9.566], [4.831, 8.127, 8.725], [6.884, 10.199, 9.395], [7.642, 5.446, 3.599], [10.118, 6.691, 8.334], [7.354, 1.64, 7.172], [1.61, 4.184, 10.37], [4.707, 6.663, 3.477]], "O": [[8.873, 7.943, 8.217], [0.358, 3.767, 9.192], [2.549, 5.427, 9.66], [4.472, 2.749, 3.107], [7.27, 6.387, 0.525], [9.112, 1.501, 4.374], [8.311, 8.372, 2.591], [6.827, 1.991, 5.522], [3.823, 7.791, 10.113], [5.234, 9.839, 8.833], [8.055, 6.781, 4.858], [3.77, 6.622, 1.988], [4.069, 5.328, 4.424], [7.099, 9.848, 4.517], [5.357, 5.309, 6.626], [1.971, 0.468, 10.033], [7.791, 10.48, 7.815], [7.826, 5.405, 7.52], [1.149, 7.387, 8.718], [8.908, 5.18, 2.309], [1.057, 0.838, 4.979], [8.715, 4.415, 4.864], [2.479, 5.526, 6.704], [3.852, 7.339, 7.535], [2.715, 8.85, 1.604], [7.015, 1.279, 10.15], [6.985, 1.701, 2.575], [9.394, 6.123, 9.859], [2.987, 2.99, 5.19], [2.422, 1.391, 7.527], [2.001, 8.743, 5.54], [6.388, 6.627, 2.995], [9.4, 8.909, 5.694], [10.237, 1.308, 9.546], [2.463, 2.878, 0.675], [3.988, 0.745, 1.324], [9.46, 1.033, 1.603], [6.239, 6.996, 8.624], [0.056, 9.183, 0.595], [1.019, 5.258, 4.185], [10.286, 5.915, 6.755], [5.735, 1.891, 7.808], [4.327, 7.773, 4.921], [3.638, 10.162, 3.961], [6.008, 3.26, 0.852], [4.15, 1.808, 9.479], [1.108, 4.991, 1.37], [8.693, 3.333, 0.113], [0.483, 3.28, 6.095], [10.406, 9.714, 3.559], [0.418, 2.882, 3.325], [5.437, 8.671, 1.644], [6.52, 4.075, 3.454], [0.278, 7.222, 2.316], [1.433, 0.739, 2.097], [0.228, 10.168, 7.38], [4.146, 10.103, 6.514], [7.427, 8.847, 10.364], [8.597, 2.638, 7.952], [5.964, 4.291, 9.008]], "Si": [[3.145, 1.473, 0.204], [5.889, 2.98, 2.414], [3.524, 9.258, 5.277], [6.283, 5.436, 7.968], [4.064, 8.03, 1.204], [9.562, 2.805, 9.224]], "Y": [[1.47, 7.273, 0.475], [2.466, 3.722, 3.077], [5.079, 3.425, 5.256]]}}, "run_times": ["melt and quench on the learned potential PET-MAD-S 1.6 (with VASP's single points, to correct its pressure), 6 runs (98 to 101 atoms): 2,218 to 7,025 s each on 4 vCPUs (AMD EPYC, Intel Xeon).", "r²SCAN+rVV10 relaxation in VASP, 6 runs (98 to 101 atoms): 264 to 440 s each on 16 vCPUs (AMD EPYC, Intel Xeon).", "r²SCAN response to a field in VASP, 4 runs (98 atoms): 652 to 938 s each on 16 vCPUs (AMD EPYC, Intel Xeon).", "r²SCAN+rVV10 force constants in VASP, 4 runs (98 atoms): 330 to 690 s each on 16 vCPUs (AMD EPYC, Intel Xeon).", "r²SCAN+rVV10 elastic constants in VASP, 6 runs (98 to 101 atoms): 651 to 964 s each on 16 vCPUs (AMD EPYC, Intel Xeon).", "HSE06 levels in VASP, 4 runs (98 atoms): 141 to 178 s each on 16 vCPUs (AMD EPYC).", "r²SCAN optical spectrum in VASP, 4 runs (98 atoms): 259 to 585 s each on 16 vCPUs (AMD EPYC, Intel Xeon)."]}